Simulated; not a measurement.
{"series": "Rh(acac)2* (acac is acetylacetonate, C5H7O2), on the clean faces of conductors", "what_changes": "the face", "about": "These values are gathered from the members' own records, and the series may have further members that aren't given here. A pair of members is compared in the methods that have both. The methods disagree on it if two put it in opposite orders, each by more than any stated margin, and it's otherwise too close to tell if one is within that margin. Signs are counted likewise. A percentage is null where the mean size is within the margin. Agreement between methods doesn't show that they're right.", "quantities": [{"quantity": "the energy of Rh(solid) + 10 CH4(g) + 4 H2O(g) → Rh(acac)2* + 17 H2(g), in eV", "methods_and_checks": ["Plane-wave PAW DFT. rev-vdW-DF2 made the structures and vibrations, from starts that learned potentials proposed, and r²SCAN+rVV10, optB88-vdW and RPBE are single points on those structures. optB88-vdW is close kin to rev-vdW-DF2, so their agreement shows little, and RPBE has no dispersion, so it binds large fragments too weakly. A star marks what is adsorbed. Each fragment is alone in its cell on a clean face, where a film that grows is crowded and rough. Energies are electronic, with no zero-point energy unless they say so. Against 9 binding energies of H, O and small molecules on Ru, Rh and Ir, derived from measurements, the mean absolute error was 0.33 eV (29% of the mean size) in rev-vdW-DF2, 0.49 (43%) in r²SCAN+rVV10, 0.33 (29%) in optB88-vdW and 0.29 (25%) in RPBE. In rev-vdW-DF2, all of them were too strong. RPBE's error is mostly that of NH₃ and two alkanes, which it binds too weakly or not at all. In rev-vdW-DF2, 7 differences between them of over 0.2 eV (0.61 on average) were 25% off, and 100% had the right sign. So rev-vdW-DF2 missed our pass mark (0.2 eV and 25%, with differences under 50% off and 85% right in sign). Trends between faces are barely tested. No measured case had a halogen, a precursor or a large ligand, or was on Mo or a compound. In all 26 whole reactions that were checked against tabulated enthalpies (of metal halides, carbonyls and RuO₄), all four methods put the way from the gaseous precursor to the film too far uphill, by a mean 1.6 to 1.9 eV a molecule (47% to 57% of the mean size). Their spread doesn't show this error, and how it's shared among the steps is unknown."], "members": [{"member": "MnP-type RhSi(011)", "rev-vdW-DF2": 8.11, "r²SCAN+rVV10": 9.04, "optB88-vdW": 7.53, "RPBE": 11.92}, {"member": "Rh(100)", "rev-vdW-DF2": 8.36, "r²SCAN+rVV10": 8.84, "optB88-vdW": 7.99, "RPBE": 13.6}, {"member": "Rh(111)", "rev-vdW-DF2": 8.85, "r²SCAN+rVV10": 9.4, "optB88-vdW": 8.48, "RPBE": 14.12}, {"member": "Rh(211)", "rev-vdW-DF2": 7.89, "r²SCAN+rVV10": 8.57, "optB88-vdW": 7.53, "RPBE": 12.47}, {"member": "RhAl(110)", "rev-vdW-DF2": 8.83, "r²SCAN+rVV10": 9.9, "optB88-vdW": 8.27, "RPBE": 13.26}], "agreement": {"margin": 0.05, "all methods but RPBE": {"on_each_member's_sign": {"agree": 5, "disagree": 0}, "on_each_pair's_order": {"agree": 7, "disagree": 2, "too_close_to_tell": 1}}, "all methods": {"on_each_member's_sign": {"agree": 5, "disagree": 0}, "on_each_pair's_order": {"agree": 6, "disagree": 4}}, "r²SCAN+rVV10 against rev-vdW-DF2": {"on_each_member's_sign": {"agree": 5, "disagree": 0}, "on_each_pair's_order": {"agree": 8, "disagree": 1, "too_close_to_tell": 1}, "mean_difference": 0.742, "mean_absolute_difference_as_percent_of_the_mean_size": 8.8, "mean_absolute_difference_in_changes_between_members_as_percent_of_their_mean_size": 59.1}, "optB88-vdW against rev-vdW-DF2": {"on_each_member's_sign": {"agree": 5, "disagree": 0}, "on_each_pair's_order": {"agree": 8, "disagree": 0, "too_close_to_tell": 2}, "mean_difference": -0.448, "mean_absolute_difference_as_percent_of_the_mean_size": 5.3, "mean_absolute_difference_in_changes_between_members_as_percent_of_their_mean_size": 23.9}, "RPBE against rev-vdW-DF2": {"on_each_member's_sign": {"agree": 5, "disagree": 0}, "on_each_pair's_order": {"agree": 7, "disagree": 2, "too_close_to_tell": 1}, "mean_difference": 4.67, "mean_absolute_difference_as_percent_of_the_mean_size": 55.5, "mean_absolute_difference_in_changes_between_members_as_percent_of_their_mean_size": 141.3}}}]}